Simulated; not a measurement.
{"material": "amorphous Si₆₃Al₃₇ oxynitride with 24% N", "nominal_atomic_percent": {"Al": 14.12, "N": 14.84, "O": 47.0, "Si": 24.04}, "how_its_cells_were_made": "The learned potential PET-MAD-S 1.6 cooled 6 melts of about 101 atoms (starting temperature 3500 to 4300 K) at 78 to 96 K/ps, with its pressure corrected to DFT's, to 45% of their starting temperature, and then to 300 K in a few ps. VASP, in r²SCAN+rVV10 without spin, then relaxed each glass's atoms and volume at 0 K. Springs kept the hot anions from pairing. So fast a quench leaves more disorder than a real glass has, and the composition may really crystallise or unmix.", "cell": "Number 3 of 6. One cell's values scatter about the glass's.", "atoms_in_the_cell": {"Al": 15, "N": 15, "O": 48, "Si": 24}, "structure": {"method": "A learned potential's quench, last relaxed in r²SCAN+rVV10 by our DFT code.", "cubic_cell_side_angstrom": 10.887, "positions_angstrom": {"Al": [[9.1, 6.89, 7.2], [1.75, 9.97, 8.6], [1.15, 2.99, 4.59], [7.73, 9.48, 10.83], [8.89, 5.95, 9.96], [7.12, 8.61, 5.83], [7.41, 5.76, 4.89], [4.77, 3.98, 1.12], [6.33, 6.16, 7.89], [9.94, 10.0, 6.72], [1.49, 8.22, 3.36], [1.23, 10.03, 0.79], [4.59, 7.12, 6.08], [1.73, 8.75, 6.07], [10.13, 7.3, 4.98]], "N": [[7.51, 3.96, 5.08], [1.14, 7.25, 5.09], [2.09, 0.85, 9.0], [3.54, 9.31, 8.45], [9.12, 2.93, 7.08], [5.58, 2.88, 10.74], [9.01, 8.43, 6.11], [8.03, 8.9, 1.72], [9.17, 5.8, 5.63], [6.13, 8.9, 10.18], [3.86, 0.56, 6.76], [6.41, 6.78, 6.05], [0.68, 9.46, 7.3], [9.89, 0.57, 5.46], [2.05, 9.72, 2.32]], "O": [[6.8, 0.33, 10.8], [2.25, 6.98, 8.35], [5.05, 2.5, 5.1], [1.66, 4.72, 3.94], [8.48, 4.35, 2.39], [7.88, 6.16, 0.47], [5.46, 7.97, 1.86], [3.51, 4.2, 2.28], [1.54, 5.05, 6.63], [4.26, 10.0, 0.44], [5.97, 4.95, 1.81], [6.7, 8.88, 4.14], [1.5, 5.13, 1.03], [9.18, 9.29, 9.88], [10.46, 3.51, 4.92], [3.74, 4.54, 10.45], [3.61, 8.66, 5.95], [1.49, 9.75, 4.65], [5.91, 9.46, 6.8], [8.09, 2.28, 0.91], [7.82, 2.2, 9.24], [10.54, 2.13, 9.3], [10.3, 6.91, 10.34], [1.82, 2.8, 10.81], [5.83, 4.68, 8.62], [10.3, 7.92, 3.31], [8.79, 0.14, 7.63], [9.25, 4.37, 9.49], [4.91, 0.65, 9.15], [1.32, 4.78, 9.25], [9.96, 10.45, 2.95], [3.59, 5.99, 5.29], [7.94, 6.58, 8.5], [9.45, 2.04, 3.09], [7.39, 6.59, 3.13], [0.57, 0.64, 0.36], [10.62, 6.47, 7.86], [3.92, 2.86, 8.39], [1.11, 9.11, 10.08], [2.41, 6.85, 2.69], [2.48, 2.55, 5.55], [3.47, 0.62, 4.05], [10.64, 8.93, 1.07], [6.82, 2.28, 3.19], [4.74, 6.98, 7.94], [7.31, 1.37, 5.7], [0.96, 1.29, 3.65], [3.86, 7.45, 10.51]], "Si": [[2.08, 10.83, 3.57], [2.33, 5.28, 2.44], [5.39, 10.47, 10.21], [7.04, 2.0, 10.62], [8.19, 2.74, 2.43], [10.18, 0.85, 3.87], [9.59, 9.04, 2.33], [4.86, 3.7, 9.41], [4.91, 8.45, 0.41], [9.22, 2.94, 8.8], [6.84, 8.2, 2.72], [3.74, 1.58, 5.37], [2.05, 4.36, 10.6], [9.16, 4.03, 5.73], [0.99, 1.62, 10.04], [4.36, 9.81, 7.0], [10.47, 8.47, 10.36], [8.74, 1.3, 6.51], [6.63, 2.54, 4.81], [3.6, 7.69, 8.9], [2.01, 5.79, 5.26], [1.16, 5.82, 8.03], [7.45, 5.47, 1.82], [3.59, 1.26, 8.35]]}}, "density": {"method": "The volume that VASP's r²SCAN+rVV10 gave after the learned potential's quench.", "known_error": "It was 4% from the measured density (root mean square) in 45 oxide glasses and dense films.", "g_per_cm3": 2.65}, "thermal_conductivity": {"method": "Calculated by the harmonic theory of Allen and Feldman, in r²SCAN+rVV10 without spin, by our plane-wave PAW DFT code. That relaxed the cell's atoms again at its volume, to 0.003 eV/Å, and found its force constants by perturbation theory, at 500 eV and Γ. They were interpolated to 4×4×4 wavevectors, with the long-ranged forces of the Born charges. A mode's diffusivity sums its couplings to the others by the heat flux, and we gave that sum's delta function a Gaussian's standard deviation of 1.5 meV, which is four spacings of the lower half of the modes. The modes have Bose–Einstein statistics, and the structure is frozen at every temperature. Anharmonicity, the long free paths of sound waves, any electrons' heat and a film's interfaces are left out.", "known_error": "It usually reads low, and it failed its check on films. For about 55 bulk oxide glasses at room temperature, it gave a median 0.8 of the measured value, and 0.65 to 1.1 for eight in ten. About a quarter of those were measured as diffusivities, which we multiplied by our own heat capacities. For 19 oxide and nitride films the median was 0.8 too, but that range was 0.5 to 1.6, and it predicted the changes between one laboratory's films no better than assuming none. In–Zn and In–Ga–Zn oxides read 0.45 to 0.75, and no oxide of Hf or Zr could be checked. Other temperatures are nearly unchecked, and the cold values can be much lower still, as Si₃N₄'s was at 100 K.", "at_300_k_w_per_m_k": 1.04, "along_x_y_and_z_at_300_k_w_per_m_k": [1.03, 1.06, 1.03], "by_temperature_w_per_m_k": {"100 K": 0.444, "150 K": 0.666, "200 K": 0.83, "250 K": 0.951, "300 K": 1.04, "400 K": 1.17, "500 K": 1.24, "600 K": 1.29}}, "dielectric_response": {"method": "Perturbation theory in r²SCAN+rVV10 by our DFT code, on a shifted 2×2×2 mesh, with the ions' part from the harmonic modes at Γ. One soft mode can dominate that part in a cell.", "known_error": "These weren't themselves checked against measurements. In 356 oxide cells both constants were a median 2% above those of a method in VASP, whose static constant erred by about 25% against measured oxides. That one was 1.6 to 1.8 times too high for five of nine films with much La or Zr, and only 0.4 to 0.6 of the four highest measured constants, those of Nb₂O₅, SrTa₂O₆, LaLuO₃ and a bismuth borate.", "electronic_dielectric_constant": 2.73, "static_dielectric_constant": 5.75, "mean_born_charges_e": {"Al": 2.62, "N": -2.08, "O": -1.77, "Si": 3.2}}, "run_times": ["r²SCAN+rVV10 relaxation, perturbation theory with a field and Allen–Feldman sums in our DFT code (102 atoms): 376 s on 16 vCPUs (AMD EPYC)."]}